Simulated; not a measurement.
{"formula": "C12H14N10O", "space_group": "P-1", "property": "electric field gradients and quadrupole couplings", "method": {"name": "r²SCAN+rVV10", "program": "dft", "known_error": "In our tests on 74 crystals, 83 quadrupole couplings of various elements lay typically 10% from the measured ones, and within 25% four times in five, though small ones can be far off."}, "notes": ["The gradients are for atoms at rest. Vzz is the tensor's principal value of largest size. A coupling is the size of eQVzz/h, for the isotope's tabulated quadrupole moment Q (Stone, IAEA, INDC(NDS)-0833, 2021). A site's number counts its element's sites in the structure's order.", "Our tests had no ²H, and no ¹⁴N in a molecule. Where water or a CH₃, NH₃ or NH₄ group turns, a measured coupling is an average, and can be far smaller.", "The remaining notes are on the crystal's structure and ground state.", "In a crystal of molecules, the gap in r²SCAN+rVV10 was typically 35 to 45% narrower than by G₀W₀ in our tests."], "caution": "Some of these results are doubtful; see the notes after them.", "structure": {"cell": {"a": 8.061, "b": 9.581, "c": 10.02, "alpha": 109.6, "beta": 95.26, "gamma": 107.19}, "sites": [["C", "2i", 0.0157, 0.3399, 0.25], ["C", "2i", 0.1463, 0.3658, 0.0647], ["C", "2i", 0.1781, 0.1879, 0.159], ["C", "2i", 0.2345, 0.143, 0.6534], ["C", "2i", 0.2545, 0.0653, 0.1603], ["C", "2i", 0.2765, 0.9683, 0.0287], ["C", "2i", 0.295, 0.1362, 0.4354], ["C", "2i", 0.2989, 0.038, 0.2861], ["C", "2i", 0.3377, 0.8454, 0.0196], ["C", "2i", 0.362, 0.9144, 0.2753], ["C", "2i", 0.3882, 0.3687, 0.6276], ["C", "2i", 0.3813, 0.8181, 0.1434], ["H", "2i", 0.0802, 0.9548, 0.6955], ["H", "2i", 0.0988, 0.6672, 0.5783], ["H", "2i", 0.0951, 0.6723, 0.3277], ["H", "2i", 0.1179, 0.8395, 0.4412], ["H", "2i", 0.1259, 0.53, 0.6495], ["H", "2i", 0.1135, 0.5009, 0.9501], ["H", "2i", 0.1788, 0.1332, 0.8441], ["H", "2i", 0.2436, 0.3872, 0.8879], ["H", "2i", 0.2442, 0.9893, 0.9319], ["H", "2i", 0.3522, 0.7724, 0.9153], ["H", "2i", 0.3992, 0.8961, 0.3732], ["H", "2i", 0.432, 0.7241, 0.1383], ["H", "2i", 0.4924, 0.5821, 0.792], ["H", "2i", 0.4785, 0.4129, 0.3778], ["O", "2i", 0.068, 0.7249, 0.4193], ["N", "2i", 0.0512, 0.4182, 0.161], ["N", "2i", 0.0774, 0.2239, 0.2535], ["N", "2i", 0.0912, 0.6254, 0.6598], ["N", "2i", 0.1605, 0.0701, 0.7362], ["N", "2i", 0.1797, 0.4313, 0.9671], ["N", "2i", 0.2143, 0.251, 0.0598], ["N", "2i", 0.2175, 0.0555, 0.5118], ["N", "2i", 0.3241, 0.2988, 0.7165], ["N", "2i", 0.3802, 0.2915, 0.4853], ["N", "2i", 0.4655, 0.526, 0.6834]], "relaxed_in": "r²SCAN+rVV10", "starting_structure": "a measured one from the Crystallography Open Database"}, "values": {"sites": {"C1": {"Vzz_1e21_V_per_m2": 2.96, "asymmetry": 0.05}, "C2": {"Vzz_1e21_V_per_m2": 2.95, "asymmetry": 0.03}, "C3": {"Vzz_1e21_V_per_m2": 3.43, "asymmetry": 0.37}, "C4": {"Vzz_1e21_V_per_m2": 2.9, "asymmetry": 0.06}, "C5": {"Vzz_1e21_V_per_m2": 2.16, "asymmetry": 0.51}, "C6": {"Vzz_1e21_V_per_m2": 3.24, "asymmetry": 0.16}, "C7": {"Vzz_1e21_V_per_m2": 3.46, "asymmetry": 0.35}, "C8": {"Vzz_1e21_V_per_m2": 2.36, "asymmetry": 0.43}, "C9": {"Vzz_1e21_V_per_m2": 3.12, "asymmetry": 0.14}, "C10": {"Vzz_1e21_V_per_m2": 2.89, "asymmetry": 0.22}, "C11": {"Vzz_1e21_V_per_m2": 2.91, "asymmetry": 0.04}, "C12": {"Vzz_1e21_V_per_m2": 3.47, "asymmetry": 0.05}, "H1": {"Vzz_1e21_V_per_m2": 3.28, "asymmetry": 0.16, "isotope": "2H", "quadrupole_coupling_size_MHz": 0.227, "highest_NQR_line_MHz": 0.179}, "H2": {"Vzz_1e21_V_per_m2": 2.99, "asymmetry": 0.19, "isotope": "2H", "quadrupole_coupling_size_MHz": 0.207, "highest_NQR_line_MHz": 0.165}, "H3": {"Vzz_1e21_V_per_m2": 4.2, "asymmetry": 0.11, "isotope": "2H", "quadrupole_coupling_size_MHz": 0.29, "highest_NQR_line_MHz": 0.225}, "H4": {"Vzz_1e21_V_per_m2": 3.08, "asymmetry": 0.16, "isotope": "2H", "quadrupole_coupling_size_MHz": 0.213, "highest_NQR_line_MHz": 0.168}, "H5": {"Vzz_1e21_V_per_m2": 3.66, "asymmetry": 0.16, "isotope": "2H", "quadrupole_coupling_size_MHz": 0.253, "highest_NQR_line_MHz": 0.2}, "H6": {"Vzz_1e21_V_per_m2": 3.38, "asymmetry": 0.18, "isotope": "2H", "quadrupole_coupling_size_MHz": 0.233, "highest_NQR_line_MHz": 0.185}, "H7": {"Vzz_1e21_V_per_m2": 3.19, "asymmetry": 0.2, "isotope": "2H", "quadrupole_coupling_size_MHz": 0.22, "highest_NQR_line_MHz": 0.176}, "H8": {"Vzz_1e21_V_per_m2": 2.87, "asymmetry": 0.2, "isotope": "2H", "quadrupole_coupling_size_MHz": 0.198, "highest_NQR_line_MHz": 0.159}, "H9": {"Vzz_1e21_V_per_m2": 2.93, "asymmetry": 0.06, "isotope": "2H", "quadrupole_coupling_size_MHz": 0.203, "highest_NQR_line_MHz": 0.155}, "H10": {"Vzz_1e21_V_per_m2": 2.89, "asymmetry": 0.06, "isotope": "2H", "quadrupole_coupling_size_MHz": 0.199, "highest_NQR_line_MHz": 0.152}, "H11": {"Vzz_1e21_V_per_m2": 2.85, "asymmetry": 0.07, "isotope": "2H", "quadrupole_coupling_size_MHz": 0.197, "highest_NQR_line_MHz": 0.151}, "H12": {"Vzz_1e21_V_per_m2": 2.82, "asymmetry": 0.06, "isotope": "2H", "quadrupole_coupling_size_MHz": 0.195, "highest_NQR_line_MHz": 0.149}, "H13": {"Vzz_1e21_V_per_m2": 3.72, "asymmetry": 0.16, "isotope": "2H", "quadrupole_coupling_size_MHz": 0.257, "highest_NQR_line_MHz": 0.203}, "H14": {"Vzz_1e21_V_per_m2": 2.74, "asymmetry": 0.23, "isotope": "2H", "quadrupole_coupling_size_MHz": 0.19, "highest_NQR_line_MHz": 0.153}, "O": {"Vzz_1e21_V_per_m2": -14.1, "asymmetry": 0.87, "isotope": "17O", "quadrupole_coupling_size_MHz": 8.71, "highest_NQR_line_MHz": 2.35}, "N1": {"Vzz_1e21_V_per_m2": -5.76, "asymmetry": 0.88, "Vzz_axis": "at 57° to its shortest bond (to C)", "isotope": "14N", "quadrupole_coupling_size_MHz": 2.85, "highest_NQR_line_MHz": 2.76}, "N2": {"Vzz_1e21_V_per_m2": -6.58, "asymmetry": 0.52, "Vzz_axis": "at 55° to its shortest bond (to C)", "isotope": "14N", "quadrupole_coupling_size_MHz": 3.25, "highest_NQR_line_MHz": 2.86}, "N3": {"Vzz_1e21_V_per_m2": -7.0, "asymmetry": 0.36, "Vzz_axis": "at 83° to the line to its nearest atom, an H", "isotope": "14N", "quadrupole_coupling_size_MHz": 3.46, "highest_NQR_line_MHz": 2.91}, "N4": {"Vzz_1e21_V_per_m2": -7.0, "asymmetry": 0.32, "Vzz_axis": "at 89° to the line to its nearest atom, an H", "isotope": "14N", "quadrupole_coupling_size_MHz": 3.46, "highest_NQR_line_MHz": 2.87}, "N5": {"Vzz_1e21_V_per_m2": -6.74, "asymmetry": 0.41, "Vzz_axis": "at 85° to the line to its nearest atom, an H", "isotope": "14N", "quadrupole_coupling_size_MHz": 3.33, "highest_NQR_line_MHz": 2.84}, "N6": {"Vzz_1e21_V_per_m2": -6.28, "asymmetry": 0.63, "Vzz_axis": "at 55° to its shortest bond (to C)", "isotope": "14N", "quadrupole_coupling_size_MHz": 3.1, "highest_NQR_line_MHz": 2.81}, "N7": {"Vzz_1e21_V_per_m2": -6.0, "asymmetry": 0.64, "Vzz_axis": "at 56° to its shortest bond (to C)", "isotope": "14N", "quadrupole_coupling_size_MHz": 2.96, "highest_NQR_line_MHz": 2.7}, "N8": {"Vzz_1e21_V_per_m2": -5.66, "asymmetry": 0.92, "Vzz_axis": "at 58° to its shortest bond (to C)", "isotope": "14N", "quadrupole_coupling_size_MHz": 2.8, "highest_NQR_line_MHz": 2.74}, "N9": {"Vzz_1e21_V_per_m2": -6.14, "asymmetry": 0.67, "Vzz_axis": "at 55° to its shortest bond (to C)", "isotope": "14N", "quadrupole_coupling_size_MHz": 3.03, "highest_NQR_line_MHz": 2.78}, "N10": {"Vzz_1e21_V_per_m2": -7.3, "asymmetry": 0.38, "Vzz_axis": "at 86° to the line to its nearest atom, an H", "isotope": "14N", "quadrupole_coupling_size_MHz": 3.61, "highest_NQR_line_MHz": 3.05}}}, "ground_state": {"method": "r²SCAN+rVV10", "program": "dft", "energy_above_hull_meV_per_atom": 96, "magnetic_order": "none"}, "notes_on_the_results": {"notes": ["By Löwdin's projections, N10's p orbital along the axis of Vzz holds 1.66 electrons, and the two across it 1.29 each on average; N3's p orbital along the axis of Vzz holds 1.65 electrons, and the two across it 1.29 each on average; N4's p orbital along the axis of Vzz holds 1.65 electrons, and the two across it 1.29 each on average. These counts move charge from anions to cations, so they compare only between sites with like neighbours, and to about 0.03 electron. In our tests such counts followed large changes of a gradient, but not always those of about 10%.", "Where the asymmetry is near 1, Vzz's sign and axis say little."]}, "run_times": {"this_property": ["r²SCAN+rVV10 single point with electric field gradients (74 atoms, 60 k-points): 41 s on 16 vCPUs (Intel Xeon).", "r²SCAN+rVV10 single point (74 atoms, 60 k-points): 32 s on 16 vCPUs (AMD EPYC).", "Together these used 19 vCPU-minutes."]}}